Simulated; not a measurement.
{"step": "a step that breaks Si176–O283, Si177–O222, C181–H284 and O283–H285 and forms Si176–C181, Si177–O283, O222–H285 and O283–H284, which the search gave in place of Si–O + H₂O → Si–OH + H–O", "site": "one of the stack's own Si–O bonds", "place": "0.1 Å into the amorphous SiO₂ from interface 1, the Si face, (0001), of 4H-SiC under SiO₂", "stack": "SiO₂ on the polar faces of 4H-SiC", "model": "The clean cell has 282 atoms and is 11.1 × 11.1 Å in the plane. It repeats 15 Å of 4H-SiC and 11 Å of amorphous SiO₂, with no vacuum. In the plane the 4H-SiC has r²SCAN's lattice constant (a = 3.078 Å). The film is one small, fully bonded network of about 2.2 g/cm³, which stands in for the glass. Interface 1 has 11 Si–O bonds to the film, with one C adatom on three Si. Interface 2 has eight C–Si and three C–O bonds to the film. The cell is one of 48 networks that were annealed by switching bonds under a model of springs, with eight H atoms on chosen sorts of site. The learned potential PET-MAD relaxed the lowest, and r²SCAN chose among eight for a low energy, a clean gap, a small field in the channel and a usual density. The cell was aged until 47 anneals and pushes with PET-MAD proposed nothing that r²SCAN put 0.01 eV lower. r²SCAN then relaxed its atoms and its period. A real interface has many local structures, and this is only one.", "method": "Plane-wave PAW DFT in our DFT code, with waves that fade out about a cutoff of 510 eV and end at 561, the one k-point (¼, ¼, ¼) and 0.01 eV of Gaussian smearing. A model of springs sketched routes for this step, with its possible partners and the sides from which they meet. PET-MAD and another learned potential followed those, and proposed 3 routes. The meta-GGA r²SCAN took a single point at each one's top, and relaxed the ends of each, with all atoms free in a fixed lattice. It ran a climbing-image nudged elastic band of five inner images on 1 of them. The screened hybrid HSE06 then relaxed that route's ends and band again. The values in the double range-separated hybrid HISS are single points on HSE06's structures. The values in r²SCAN+rVV10 and the GGA RPBE are single points on r²SCAN's structures. The periodic images of each stage's fitted dipole are removed by this study's own model of layered dielectrics. Every functional's start, top and end were solved with a search for lower electronic states. This is one step at one site of one model, and another mechanism can be lower. The energies have no vibrations, tunnelling or temperature.", "known_errors": "Against 10 measured activation energies of H₂'s reaction with dangling bonds and of the H's loss, with zero-point terms, HSE06 was 0.35 eV off on average (16% of their size). That missed our marks, but beat predicting no change between like cases. The others' mean misses were: HISS 0.36 eV (17%), r²SCAN 0.39 eV (18%). At the Si and Ge of a channel, its barriers counted from H₂ in the gas were on average 0.33 eV too low (21%), and its energies to free an H atom 0.48 eV too high (18%). Some of the measured barriers count from H₂ dissolved in the oxide, which could move that first error by 0.1 eV (6%) either way. Those are all in Si, SiGe, SiC or SiO₂, and no other material's, passivant's or step's energy was checked. In 162 cases drawn at random, a wider search from another seed found a top over 0.1 eV lower in r²SCAN for 11, by up to 1.05 eV (65% of its barrier). In 124 cases, VASP's r²SCAN barrier on the same structures differed by 0.01 eV on average (0.9%).", "notes": ["The path was begun for the named step, so a more direct one between these ends can be much lower.", "In HSE06 and r²SCAN the step between the relaxed ends differs from its name, as Si176–O283 also breaks, C181–H284 also breaks, Si176–C181 also forms and O283–H284 also forms.", "In HSE06 and r²SCAN the molecule has already come apart at the start, which lacks O283–H284.", "In r²SCAN the path from the end has to climb at least 1.42 eV out of a well past the top, which is more than its barrier. So no rate is given that way.", "In r²SCAN the path passes a well of at least 1.42 eV, so it is more than one step, and only one of its tops was climbed."], "conventions": "The reaction energy is the end's less the start's. Each is this route's own local minimum, with the reactants or the products side by side, and their lowest form can lie well under it. Atoms keep their numbers in the clean stack, but for added ones and the site's own H, which follow those, and z runs across the layers. Each near atom is given in one periodic image, so a bond may cross the cell's edge. An IAO charge is an atom's charge in our DFT code's intrinsic atomic orbitals.", "bonds_in_HSE06": {"broken": ["Si176–O283", "Si177–O222", "C181–H284", "O283–H285"], "formed": ["Si176–C181", "Si177–O283", "O222–H285", "O283–H284"]}, "barrier_eV": {"HSE06": 5.14, "HISS": 5.47, "r²SCAN": 5.22, "r²SCAN+rVV10": 5.18, "RPBE": 4.83}, "reverse_barrier_eV": {"HSE06": 0.18, "HISS": 0.25, "r²SCAN": 0.18, "r²SCAN+rVV10": 0.17, "RPBE": 0.04}, "reaction_energy_eV": {"HSE06": 4.97, "HISS": 5.22, "r²SCAN": 5.04, "r²SCAN+rVV10": 5.0, "RPBE": 4.79}, "eV over the neutral site alone and H₂O in the gas": {"start": {"HSE06": -2.62, "HISS": -2.93, "r²SCAN": -2.94, "r²SCAN+rVV10": -3.17, "RPBE": -1.83}, "top": {"HSE06": 2.53, "HISS": 2.54, "r²SCAN": 2.27, "r²SCAN+rVV10": 2.01, "RPBE": 3.0}, "end": {"HSE06": 2.35, "HISS": 2.29, "r²SCAN": 2.09, "r²SCAN+rVV10": 1.84, "RPBE": 2.96}}, "agreement_of_the_functionals": {"spread_of_the_barrier": "0.64 eV, or 12% of HSE06's barrier", "all_give_the_reaction_energy_one_sign": true}, "paths": {"HSE06": {"distance_along_it_angstrom": [0.0, 1.24, 2.64, 3.67, 5.05, 6.57, 7.76], "uncorrected_energy_eV": [0.0, 0.27, 2.9, 3.29, 3.94, 5.15, 4.97], "lengths_angstrom": {"Si176–C181": [3.26, 3.11, 2.61, 2.16, 2.1, 2.02, 2.01], "Si176–O283": [1.65, 1.66, 1.84, 1.83, 1.76, 2.37, 2.96], "Si177–O222": [1.67, 1.69, 1.71, 1.8, 1.86, 2.28, 2.98], "Si177–O283": [3.33, 3.18, 3.13, 3.05, 2.85, 1.8, 1.68], "C181–H284": [1.08, 1.09, 2.04, 2.27, 2.56, 2.87, 3.23], "O222–H285": [2.56, 1.83, 1.61, 1.09, 0.97, 0.97, 0.97], "O283–H284": [2.09, 1.82, 0.98, 0.96, 0.96, 0.96, 0.96], "O283–H285": [0.96, 0.97, 1.01, 1.37, 2.26, 1.86, 1.56]}}, "r²SCAN": {"distance_along_it_angstrom": [0.0, 1.83, 2.46, 3.04, 5.16, 7.26, 8.49], "uncorrected_energy_eV": [0.0, 2.58, 1.16, 2.48, 3.65, 5.22, 5.04], "lengths_angstrom": {"Si176–C181": [3.26, 3.12, 3.05, 3.03, 2.18, 2.03, 2.02], "Si176–O283": [1.65, 1.66, 1.63, 1.65, 1.8, 2.37, 2.98], "Si177–O222": [1.67, 1.84, 1.79, 1.83, 1.85, 2.3, 2.98], "Si177–O283": [3.33, 3.33, 3.11, 3.25, 3.05, 1.81, 1.68], "C181–H284": [1.08, 1.74, 1.12, 1.52, 2.39, 2.88, 3.25], "O222–H285": [2.57, 1.02, 1.22, 1.06, 0.98, 0.97, 0.97], "O283–H284": [2.1, 1.08, 1.79, 1.23, 0.97, 0.97, 0.97], "O283–H285": [0.96, 1.72, 1.3, 1.59, 1.99, 1.87, 1.58]}}}, "hydrogen's_vibrations_in_r²SCAN": {"moving_atoms_with_all_others_held": ["H284", "H285"], "harmonic_modes_per_cm": {"start": [395, 816, 881, 1047, 3058, 3686], "top": [661, 801, 925, 1035, 3522, 3587], "end": [671, 751, 877, 1124, 3340, 3593]}, "note": "The top's unstable mode needs atoms that are held here, so it isn't among these, and the top's zero-point term keeps a mode too many.", "zero_point_energy_to_add_eV": {"barrier": {"H": 0.04, "D": 0.028}, "reverse_barrier": {"H": 0.011, "D": 0.008}, "reaction_energy": {"H": 0.029, "D": 0.021}}}, "rates": {"about": "Estimates as (kT/h) exp(−barrier/kT), with any zero-point term above, and with no entropy or tunnelling. They are for atoms that already lie as at that end, so the supply of a reactant isn't in them. A barrier under 0.15 eV has none, nor has a path with no top between its ends, or an end that is held or that lies over a dip. The isotope ratio is from the harmonic partition functions of the modes above. An error of 0.1 eV is a factor of 18 at 125 °C, and of 6 at 400 °C.", "forward at 125 °C": {"log10_per_second": {"HSE06": -52.6, "HISS": -56.8, "r²SCAN": -53.7, "r²SCAN+rVV10": -53.2, "RPBE": -48.7}, "spread_in_decades": 8.1, "rate_over_that_with_D_for_every_moving_H": 0.8}, "forward at 400 °C": {"log10_per_second": {"HSE06": -25.6, "HISS": -28.1, "r²SCAN": -26.2, "r²SCAN+rVV10": -25.9, "RPBE": -23.3}, "spread_in_decades": 4.8, "rate_over_that_with_D_for_every_moving_H": 0.9}, "reverse at 125 °C": {"log10_per_second": {"HSE06": 10.5, "HISS": 9.6}, "spread_in_decades": 0.9, "rate_over_that_with_D_for_every_moving_H": 0.9}, "reverse at 400 °C": {"log10_per_second": {"HSE06": 11.7, "HISS": 11.2}, "spread_in_decades": 0.5, "rate_over_that_with_D_for_every_moving_H": 1.0}}, "electrons_in_HSE06": {"gap of 4H-SiC, eV": 3.13, "start": {"iao_charges": {"O283": -0.79, "H284": 0.21, "H285": 0.4, "Si177": 1.27, "O222": -0.9}}, "top": {"iao_charges": {"O283": -0.8, "H284": 0.38, "H285": 0.39, "Si177": 1.23, "O222": -0.79}}, "end": {"iao_charges": {"O283": -0.78, "H284": 0.39, "H285": 0.38, "Si177": 1.24, "O222": -0.86}}}, "ends_in_HSE06": {"start": [{"atom": "O283", "bonds_angstrom": {"H285": 0.959, "Si176": 1.653}, "bond_angles_degrees": [119.8]}, {"atom": "H284", "bonds_angstrom": {"C181": 1.084}}, {"atom": "H285", "bonds_angstrom": {"O283": 0.959}}, {"atom": "Si177", "bonds_angstrom": {"O222": 1.666, "C163": 1.877, "C164": 1.878, "C161": 1.887}, "bond_angles_degrees": [105.2, 105.3, 108.6, 109.9, 109.9, 117.8]}, {"atom": "O222", "bonds_angstrom": {"Si194": 1.645, "Si177": 1.666}, "bond_angles_degrees": [120.6]}], "end": [{"atom": "O283", "bonds_angstrom": {"H284": 0.964, "Si177": 1.682}, "bond_angles_degrees": [112.1]}, {"atom": "H284", "bonds_angstrom": {"O283": 0.964}}, {"atom": "H285", "bonds_angstrom": {"O222": 0.97}}, {"atom": "Si177", "bonds_angstrom": {"O283": 1.682, "C161": 1.857, "C163": 1.86, "C164": 1.943}, "bond_angles_degrees": [95.2, 97.0, 109.4, 110.2, 116.8, 128.0]}, {"atom": "O222", "bonds_angstrom": {"H285": 0.97, "Si194": 1.604}, "bond_angles_degrees": [119.1]}]}, "near_atoms_in_HSE06_angstrom": {"start": {"H285": [1.26, -2.22, -0.56], "O222": [0.36, 0.15, -0.9], "O283": [0.7, -2.8, -1.07], "H284": [2.19, -4.15, -0.5], "Si194": [1.86, 0.57, -0.36], "O235": [-2.07, -0.28, 1.32], "O245": [0.17, -0.38, 2.59], "Si177": [0.04, 0.12, -2.54], "Si218": [-1.04, 0.61, 2.18], "O250": [-0.55, 1.95, 1.41], "O229": [2.12, 0.48, 1.21], "O277": [2.86, -0.55, -1.0], "O234": [2.16, 2.06, -0.93], "O224": [-0.36, -3.11, 1.24], "O253": [-0.97, 3.05, -0.88], "O257": [-1.93, -2.29, -0.94], "C164": [0.42, 1.85, -3.15], "C161": [-1.7, -0.39, -3.08], "Si215": [-0.82, 3.37, 0.68], "C163": [1.27, -1.1, -3.26], "O247": [2.31, -1.99, 2.22], "Si205": [-1.35, -3.48, 0.01], "Si173": [-2.1, -2.14, -2.57], "Si179": [2.98, -0.66, -2.64], "Si176": [0.83, -2.82, -2.72], "H182": [3.54, -5.26, -0.4], "C158": [-0.87, -3.35, -3.26], "C181": [2.88, -4.74, -1.09], "O230": [-1.08, -4.81, -0.89], "Si146": [-1.71, -0.39, -5.01], "Si148": [1.27, -1.12, -5.12], "O244": [2.09, -4.69, 2.06], "Si178": [3.69, -3.75, -2.54], "C160": [2.06, -4.04, -3.37], "Si175": [1.44, 5.42, -2.51]}, "top, those over 0.1 Å from the start": {"H285": [0.0, 0.0, 0.0], "O222": [0.48, 0.73, -0.41], "O283": [0.08, -1.43, -1.19], "H284": [0.95, -1.49, -0.78], "Si194": [2.12, 0.8, -0.2], "O235": [-2.0, -0.18, 1.32], "O245": [0.29, -0.17, 2.43], "Si177": [0.07, -0.16, -2.47], "Si218": [-1.03, 0.74, 2.22], "O250": [-0.68, 2.16, 1.54], "O229": [2.51, 0.62, 1.34], "O277": [2.79, -0.46, -1.0], "O234": [2.38, 2.22, -0.9], "O224": [-0.43, -3.17, 1.16], "O253": [-1.0, 3.14, -0.85], "O257": [-2.15, -2.49, -0.94], "C164": [0.44, 1.73, -3.03], "Si215": [-0.87, 3.53, 0.7], "C163": [1.37, -1.22, -3.29], "O247": [2.36, -1.88, 2.26], "Si205": [-1.51, -3.61, 0.04], "Si176": [1.02, -3.01, -2.68], "H182": [2.11, -4.03, -0.26], "C158": [-0.79, -3.4, -3.21], "C181": [2.12, -4.06, -1.34], "O244": [2.09, -4.58, 2.06], "Si178": [3.58, -3.68, -2.63], "C160": [2.13, -4.13, -3.66], "Si175": [1.33, 5.5, -2.61]}, "end, those over 0.1 Å from the start": {"H285": [0.04, 0.36, -0.13], "O222": [0.63, 1.11, 0.03], "O283": [-0.1, -0.86, -1.11], "H284": [0.75, -1.18, -0.81], "Si194": [2.22, 0.9, -0.1], "O235": [-1.97, -0.18, 1.35], "O245": [0.39, -0.07, 2.45], "Si177": [-0.01, -0.11, -2.61], "Si218": [-0.99, 0.76, 2.23], "O250": [-0.89, 2.24, 1.62], "O229": [2.76, 0.59, 1.38], "O277": [2.68, -0.41, -0.99], "O234": [2.56, 2.26, -0.91], "O224": [-0.41, -3.19, 1.15], "O253": [-1.05, 3.17, -0.84], "O257": [-2.06, -2.48, -0.96], "C164": [0.43, 1.74, -3.01], "C161": [-1.75, -0.47, -3.15], "Si215": [-0.91, 3.57, 0.71], "C163": [1.32, -1.24, -3.27], "O247": [2.38, -1.88, 2.25], "Si205": [-1.5, -3.63, 0.04], "Si176": [1.03, -3.06, -2.72], "H182": [2.07, -4.02, -0.27], "C158": [-0.79, -3.41, -3.21], "C181": [2.1, -4.07, -1.35], "O244": [2.08, -4.59, 2.06], "Si178": [3.58, -3.68, -2.62], "C160": [2.14, -4.15, -3.67], "Si175": [1.33, 5.48, -2.61]}}, "run_times": ["r²SCAN relaxation in our DFT code (282 atoms): 48 s on 16 vCPUs (AMD EPYC).", "r²SCAN single point with a search for lower states in our DFT code, 4 runs (282 to 285 atoms): 100 to 365 s each on 16 vCPUs (AMD EPYC, AMD EPYC 9755, Intel Xeon).", "sketches of the reaction's routes from a model of springs: 3 s on 2 vCPUs (Intel Xeon).", "searches for saddles and their ends with a learned potential, and not DFT (285 atoms): 73 s on one shared H100.", "r²SCAN single point in our DFT code, 3 runs (285 atoms): 45 to 62 s each on 16 vCPUs (Intel Xeon, Intel Xeon 6975P-C).", "r²SCAN relaxation of a reaction's end in our DFT code, 6 runs (285 atoms): 91 to 205 s each on 16 vCPUs (Intel Xeon, Intel Xeon 6975P-C).", "search of the reaction's routes with the learned potential PET-MAD (285 atoms): 1,660 s on 16 vCPUs (AMD EPYC).", "r²SCAN elastic band in our DFT code (285 atoms): 2,078 s on 16 vCPUs (Intel Xeon).", "HSE06 relaxation in our DFT code (282 atoms): 221 s on 16 vCPUs (AMD EPYC).", "HSE06 single point with a search for lower states in our DFT code (282 atoms): 29 s on one H200.", "HSE06 relaxation of a reaction's end in our DFT code, 2 runs (285 atoms): 190 to 198 s each on 16 vCPUs (AMD EPYC, AMD EPYC 9R45).", "HSE06 elastic band in our DFT code (285 atoms): 2,150 s on 32 vCPUs (AMD EPYC).", "HSE06 single point with a search for lower states in our DFT code, 3 runs (285 atoms): 30 to 31 s each on one H100.", "HISS single point with a search for lower states in our DFT code, 3 runs (285 atoms): 45 to 47 s each on one H100.", "HISS single point with a search for lower states in our DFT code (282 atoms): 53 s on one H200.", "RPBE single point with a search for lower states in our DFT code, 4 runs (282 to 285 atoms): 92 to 159 s each on 16 vCPUs (AMD EPYC, Intel Xeon).", "r²SCAN+rVV10 single point with a search for lower states in our DFT code, 4 runs (282 to 285 atoms): 80 to 257 s each on 16 vCPUs (AMD EPYC, AMD EPYC 9755, Intel Xeon).", "r²SCAN displacements of hydrogen in our DFT code, 3 runs (285 atoms): 283 to 395 s each on 16 vCPUs (Intel Xeon)."]}